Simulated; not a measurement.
{"formula": "NHS2O4F2", "space_group": "P2_1", "property": "orbital make-up of the electronic states", "method": {"name": "r²SCAN+rVV10, with Löwdin's projections of the states", "program": "our DFT code", "known_error": "In our tests on 61 crystals, our DFT code and VASP agreed within 0.05 eV on a centre and 1 point on a share nine times in ten, but another choice of orbitals often changes a share by 10 to 60% of itself, and typically moves a centre by 0.1 eV, or by 0.3 for an early metal's d and 0.7 for a metal's p."}, "notes": ["Our DFT code projects the states on free atoms' orbitals, made orthogonal by Löwdin's method, and our own script averages over energy, so counts and shares are approximate.", "A shell's centre is the mean energy of the middle 80% of its filled states, over all its element's atoms, and its marks are the means around their 10% and 90% points. Its count includes its share of the bonds, so a formally empty shell has one too.", "Energies are from the valence-band top, and states are counted down to −12 eV. A shell may have gaps between its marks, so its centre is a mean and needn't be a level. Weight in a distant band can pull a mark far out, and the centre too.", "The shares of the highest filled and the lowest empty state are means over any states that are degenerate with them. Those within 0.3 eV can differ, since a flatter band nearby can outweigh that state.", "The remaining notes are on the crystal's structure and ground state.", "In a crystal of molecules, the gap in r²SCAN+rVV10 was typically 35 to 45% narrower than by G₀W₀ in our tests."], "caution": "Some of these results are doubtful; see the notes after them.", "structure": {"cell": {"a": 5.163, "b": 7.558, "c": 6.626, "beta": 102.97}, "sites": [["N", "2a", 0.1475, 0, 0.2422], ["H", "2a", 0.0483, 0.4629, 0.781], ["S", "2a", 0.2214, 0.1918, 0.3605], ["S", "2a", 0.3252, 0.9075, 0.0977], ["O", "2a", 0.0038, 0.236, 0.4477], ["O", "2a", 0.2156, 0.739, 0.0395], ["O", "2a", 0.3374, 0.3088, 0.2392], ["O", "2a", 0.4033, 0.4353, 0.8067], ["F", "2a", 0.2645, 0.0255, 0.9008], ["F", "2a", 0.4523, 0.1295, 0.5398]], "relaxed_in": "r²SCAN+rVV10", "starting_structure": "a calculated one from the Materials Project"}, "values": {"filled_shells": {"N 2p": {"electrons_per_atom": 4.3, "centre_eV": -4.38, "lower_mark_eV": -10.4, "upper_mark_eV": -0.1}, "H 1s": {"electrons_per_atom": 0.5, "centre_eV": -7.7, "lower_mark_eV": -9.5, "upper_mark_eV": -3.7}, "S 3p": {"electrons_per_atom": 1.4, "centre_eV": -6.39, "lower_mark_eV": -10.4, "upper_mark_eV": -2.2}, "O 2p": {"electrons_per_atom": 4.7, "centre_eV": -2.19, "lower_mark_eV": -5.7, "upper_mark_eV": -0.4}, "F 2p": {"electrons_per_atom": 5.4, "centre_eV": -4.57, "lower_mark_eV": -8.4, "upper_mark_eV": -2.0}}, "shares_within_0.3_eV_of_the_valence_band_top_percent": {"N 2p": 46, "O 2p": 45, "F 2p": 6, "S 3p": 1, "the rest": 2}, "shares_within_0.3_eV_of_the_conduction_band_bottom_percent": {"O 2p": 13, "H 1s": 10, "F 2p": 8, "S 3p": 2, "N 2p": 1, "the rest": 67}, "shares_of_the_highest_filled_state_percent": {"N 2p": 47, "O 2p": 44, "F 2p": 6, "S 3p": 1, "the rest": 2}, "shares_of_the_lowest_empty_state_percent": {"O 2p": 12, "H 1s": 11, "F 2p": 7, "S 3p": 2, "N 2p": 1, "the rest": 68}}, "ground_state": {"method": "r²SCAN+rVV10", "program": "our DFT code", "energy_above_hull_meV_per_atom": 75, "magnetic_order": "none"}, "notes_on_the_results": {"notes": ["What a shell has below the lowest energy that is counted, as in the 2s bands of N, O and F, is left out, so its count can be short. That limit may run through a band here, so the marks and centres of N 2p and S 3p may depend on it.", "The rest of the states lies in shells that aren't named, such as most elements' outer s, or in no orbital, as between the atoms. At the conduction-band bottom it is so large that the named shells are a poor description."]}, "run_times": {"this_property": ["Our DFT code, r²SCAN+rVV10 single point with density of states (20 atoms, 80 k-points, 792-point k-mesh for the density of states): 61 s on 16 vCPUs (Intel Xeon)."]}}